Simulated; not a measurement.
{"formula": "Ca2Zn4GaAl3", "space_group": "P-4m2", "property": "electric field gradients and quadrupole couplings", "method": {"name": "r²SCAN", "program": "dft", "known_error": "In our tests on 74 crystals, 83 quadrupole couplings of various elements lay typically 10% from the measured ones, and within 25% four times in five, though small ones can be far off."}, "notes": ["The gradients are for atoms at rest. Vzz is the tensor's principal value of largest size. A coupling is the size of eQVzz/h, for the isotope's tabulated quadrupole moment Q (Stone, IAEA, INDC(NDS)-0833, 2021). A site's number counts its element's sites in the structure's order."], "caution": "Some of these results are doubtful; see the notes after them.", "structure": {"cell": {"a": 4.151, "c": 11.093}, "sites": [["Ca", "2g", 0, 0.5, 0.2508], ["Zn", "1a", 0, 0, 0], ["Zn", "1b", 0.5, 0.5, 0], ["Zn", "2g", 0, 0.5, 0.6396], ["Ga", "1c", 0.5, 0.5, 0.5], ["Al", "1d", 0, 0, 0.5], ["Al", "2g", 0, 0.5, 0.8648]], "relaxed_in": "r²SCAN", "starting_structure": "a calculated one from the Alexandria database"}, "values": {"sites": {"Ca": {"Vzz_1e21_V_per_m2": 1.23, "asymmetry": 0.28, "isotope": "43Ca", "quadrupole_coupling_size_MHz": 1.21, "highest_NQR_line_MHz": 0.258}, "Zn1": {"Vzz_1e21_V_per_m2": -2.36, "asymmetry": 0.0, "isotope": "67Zn", "quadrupole_coupling_size_MHz": 6.97, "highest_NQR_line_MHz": 2.09}, "Zn2": {"Vzz_1e21_V_per_m2": -2.29, "asymmetry": 0.0, "isotope": "67Zn", "quadrupole_coupling_size_MHz": 6.75, "highest_NQR_line_MHz": 2.02}, "Zn3": {"Vzz_1e21_V_per_m2": -2.39, "asymmetry": 0.33, "isotope": "67Zn", "quadrupole_coupling_size_MHz": 7.05, "highest_NQR_line_MHz": 2.07}, "Ga": {"Vzz_1e21_V_per_m2": -2.62, "asymmetry": 0.0, "isotope": "69Ga", "quadrupole_coupling_size_MHz": 10.8, "highest_NQR_line_MHz": 5.42}, "Al1": {"Vzz_1e21_V_per_m2": -1.67, "asymmetry": 0.0, "Vzz_axis": "along c", "isotope": "27Al", "quadrupole_coupling_size_MHz": 5.91, "highest_NQR_line_MHz": 1.77}, "Al2": {"Vzz_1e21_V_per_m2": -0.85, "asymmetry": 0.04, "Vzz_axis": "along c (towards a neighbouring Zn)", "isotope": "27Al", "quadrupole_coupling_size_MHz": 3.03, "highest_NQR_line_MHz": 0.908}}}, "ground_state": {"method": "r²SCAN", "program": "dft", "energy_above_hull_meV_per_atom": 59, "magnetic_order": "none"}, "notes_on_the_results": {"notes": ["By Löwdin's projections, Al1's p orbital along the axis of Vzz holds 1.06 electrons, and the two across it 0.77 each on average; Al2's p orbital along the axis of Vzz holds 1.07 electrons, and the two across it 1.01 each on average. These counts move charge from anions to cations, so they compare only between sites with like neighbours, and to about 0.03 electron. In our tests such counts followed large changes of a gradient, but not always those of about 10%.", "At Ca, Zn1, Zn2, Zn3 and Ga, a coarser mesh of k-points may change the gradient by up to a quarter, or by 0.04 × 10²¹ V/m² where it is small."]}, "run_times": {"this_property": ["r²SCAN single point with electric field gradients (10 atoms, 1,960 k-points): 21 s on 16 vCPUs (AMD EPYC).", "r²SCAN single point with electric field gradients (10 atoms, 968 k-points): 35 s on 4 vCPUs (AMD EPYC).", "r²SCAN single point (10 atoms, 432 k-points): 28 s on 4 vCPUs (AMD EPYC).", "Together these used 9.8 vCPU-minutes."]}}